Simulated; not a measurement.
{"formula": "Ti3VTe6", "space_group": "R-3", "property": "magnetic moments under pressure", "method": {"name": "r²SCAN+rVV10, from cells of slightly less and more volume with the shape and atoms relaxed, at 0 K", "program": "dft", "known_error": "In our tests of r²SCAN on three strongly magnetic metals, the net moment's fall with pressure was within 12% of the measured one in two of them, but three times too small in YFe₂, and in 29 crystals whose d ln m/d ln V was 1 or more, another meta-GGA found no magnetic order in half, and typically differed by a factor of two in the rest."}, "notes": ["The values leave out spin–orbit coupling.", "The remaining notes are on the crystal's structure and ground state.", "r²SCAN+rVV10 can give a metal moments that are too large, or that the real one lacks, and can choose the wrong order."], "caution": "The crystal's structure or ground state is in some doubt; see the notes after the results.", "values": {"log_moment_slope_with_log_volume": 1.66, "hydrostatic_bulk_modulus_GPa": 45.6}, "structure": {"cell": {"a": 6.724, "c": 19.465}, "sites": [["Ti", "3a", 0, 0, 0], ["Ti", "6c", 0, 0, 0.3337], ["V", "3b", 0, 0, 0.5], ["Te", "18f", 0.0001, 0.3377, 0.4189]], "relaxed_in": "r²SCAN+rVV10", "starting_structure": "a guess, made by putting other elements into another crystal's structure, and relaxing or resizing it with learned potentials"}, "ground_state": {"method": "r²SCAN+rVV10", "program": "dft", "energy_above_hull_meV_per_atom": 4, "magnetic_order": "ferromagnetic", "kind_of_order_is_decided_in_this_method": false}, "notes_on_the_results": {"notes": ["With 2% less and more volume (steps of 0.02 in ln V), and the shape and atoms relaxed, in the same magnetic order, the pressure changes by +0.94 and −0.88 GPa, which is a bulk modulus of 45.6 GPa. Each 1% of volume changes a by 0.32% and c by 0.36%.", "The integral of the spin density's size, which is 0.62 μB per atom, changes by −3.89% when squeezed and by +2.74% when stretched, so d ln m/d ln V is 1.66. The net moment changes by −0.163 and +0.108 μB per formula unit.", "The remaining notes are on the crystal's structure and ground state.", "The magnetic order is undecided, since the lowest states are too close to rank with confidence."]}, "run_times": {"this_property": ["r²SCAN+rVV10 relaxation in a fixed cell, 5 runs (10 atoms, 432 k-points, spin-polarised): from 24 s (2 steps) to 41 s (4 steps) on 16 vCPUs (AMD EPYC), summing to 2.7 min."]}}